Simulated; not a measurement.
{"material": "amorphous SiO₂/largely crystalline HfO₂ with an oxide layer of 75% Pm and 25% W", "family": "dipole layers between amorphous silica and largely crystalline hafnia", "design": {"dopant": "W", "codopant": "Pm", "share": 75}, "added_cations_1e14_per_cm2": {"Pm": 5.44, "W": 1.81}, "method": "Learned potentials made this structure. NEP89 quenched the two films, and PET-MAD relaxed them, and then, with every mass set to 25 u, melted the middle of the stack at 5000 K, held it at 3200 K for 4.5 ps, cooled it to 1400 K in 9 ps and then to 100 K, and relaxed it. r²SCAN in our DFT code at 500 eV (PAW, Γ point, dipole correction) then relaxed it for up to 12 steps, towards 0.12 eV/Å. Atoms tagged 0 stayed where the potentials put them, and those tagged 2 moved as one body. The undoped stacks' and crystalline oxides' values were calculated beforehand in our DFT code, with the same PAW files. A threshold shift is the vacuum step of a blank, which is the same stack with a layer of HfO₂, less this stack's. The learned potential is poor for open 4f shells, so it melted La in place of Pm, and only the DFT relaxation tells the two apart. There Pm is trivalent, with its 4f electrons held in the core, so their levels are left out of the gap.", "check_against_measurements": "This method missed its check: for six elements, differences between mean shifts were 0.32 V off, where 0.25 was allowed and predicting no change gives 0.44. That supports a large change's direction, and not its size. The other quantities are unchecked. No measured shift was compared for Pm. No measured shift was compared for W.", "limits": "There is no silicon channel, gate metal or fixed charge, and the layer was put at the interface by hand. The potentials have no explicit long-range electrostatics. PET-MAD's energies favour large dipoles more than r²SCAN's do, so it probably exaggerates differences between layers. The slab's free faces can set its gap. The melt's height is fixed by an assumed volume for each oxide, which the added thickness mostly repeats.", "note": "This is one small glass. Its step scatters from glass to glass by 0.6 to 1.2 V, depending on the layer, so only the mean of many is a prediction. A state's shares are as our DFT code divides it among the atoms, and another division would give other shares.", "caution": "Some of these results are doubtful; see the notes after them.", "zero_of_the_shifts": "The blank only adds HfO₂ to HfO₂, which should shift nothing, yet its vacuum step lies 0.26 ± 0.05 V from that of the stack with no layer, for an unknown cause. So the zero of these shifts is unsure by about that much, and those from the blank were mostly more negative than the measured ones.", "threshold_shift_of_all_cells_V": {"mean": -0.418, "standard_error": 0.075, "cells": 128, "mean_from_the_stack_with_no_layer": -0.153}, "r2SCAN": {"vacuum_step_hafnia_less_silica_eV": -1.063, "slab_gap_eV": 3.331, "highest_filled_state_shares": {"O": 0.95, "Si": 0.0, "Hf": 0.04, "Pm": 0.01, "W": 0.0}, "lowest_empty_state_shares": {"O": 0.38, "Si": 0.0, "Hf": 0.07, "Pm": 0.03, "W": 0.52}, "threshold_shift_V": -0.582, "largest_force_left_eV_per_angstrom": 0.121, "dopants": {"Pm": {"effective_coordination_number": 5.65, "oxygen_bond_angstrom": 2.36, "share_of_its_oxygens_on_Si": 0.29, "share_of_its_oxygens_on_Hf": 0.61}, "W": {"effective_coordination_number": 4.67, "oxygen_bond_angstrom": 1.84, "share_of_its_oxygens_on_Si": 0.0, "share_of_its_oxygens_on_Hf": 0.7}}, "Si_O_Si_bridges": 44, "oxygens_on_one_Si": 8, "O_O_bonds": 0}, "structure_from_the_learned_potentials": {"cell_angstrom": [10.5, 10.5, 30.0], "elements": "O O O O O O Si Si Si O O O Si O Si Si Si Si O O O O O Si O O O Si O O Si O O O Si O O O Si O O Si O O O O O Si Si O Si O O O O O Si O O Si O Si O Si Si Si O O Si O O O O Hf Hf O Hf Hf O O Hf O O O Hf O O O O O O O Hf O Hf O O O O O Hf Hf O O O Hf Hf Hf O Hf O Hf O O O Hf O Hf O O O O O Hf O O O O O Hf O O Hf O Hf O O O Hf O O Hf Hf O O O Pm O O O Pm O W Pm Pm W O O O Pm O O O O Pm O O", "tags": "11001100000011010001100001110101101101101100000100001011100001010101011112222112122221212122212121222122211211112112121221211112221211111111221211111111111111111111111", "positions_angstrom": [[2.569, 2.963, 11.536], [4.04, 5.1, 10.799], [2.245, 6.961, 6.126], [9.739, 0.756, 5.34], [1.52, 0.747, 11.211], [5.297, 8.405, 12.787], [4.377, 3.445, 6.908], [8.325, 4.834, 6.688], [2.793, 5.748, 7.055], [3.972, 4.904, 6.276], [1.731, 2.239, 8.978], [9.006, 8.667, 5.668], [6.385, 9.54, 12.27], [6.003, 0.425, 13.009], [6.05, 4.673, 8.916], [9.266, 8.813, 13.256], [5.438, 9.182, 6.744], [8.047, 7.608, 6.465], [8.058, 1.578, 7.111], [8.855, 2.547, 13.356], [3.535, 7.574, 10.636], [2.16, 9.079, 7.877], [0.265, 2.458, 6.916], [9.608, 6.411, 8.699], [4.755, 3.789, 8.468], [6.473, 4.13, 10.421], [8.243, 9.014, 17.753], [0.785, 9.835, 11.449], [3.973, 8.956, 6.069], [5.78, 5.798, 12.597], [6.451, 1.424, 6.988], [6.39, 9.874, 10.671], [5.052, 3.317, 12.596], [10.213, 9.863, 7.547], [10.166, 6.183, 11.721], [10.473, 2.821, 11.071], [1.187, 9.284, 5.469], [5.685, 6.246, 9.268], [10.027, 3.316, 12.575], [9.506, 5.06, 7.801], [9.458, 6.167, 10.271], [5.386, 4.554, 11.592], [5.422, 9.258, 8.387], [1.712, 4.614, 7.527], [3.032, 2.526, 6.794], [6.487, 8.022, 6.338], [5.645, 2.652, 6.276], [4.145, 6.38, 9.742], [9.346, 2.083, 6.25], [3.34, 6.514, 8.367], [2.411, 8.58, 6.341], [6.914, 4.845, 7.535], [9.349, 8.873, 14.831], [8.411, 7.38, 8.074], [0.319, 9.369, 9.997], [10.107, 10.01, 12.512], [1.448, 2.288, 10.601], [0.404, 7.352, 8.47], [8.251, 6.157, 5.751], [1.647, 2.975, 7.549], [6.047, 0.08, 6.185], [2.482, 7.324, 11.842], [5.942, 1.275, 8.521], [4.958, 6.96, 13.442], [10.173, 9.781, 5.926], [5.449, 10.478, 9.445], [8.738, 3.546, 5.766], [4.082, 0.394, 10.134], [0.667, 8.96, 8.491], [9.607, 4.875, 12.446], [1.845, 8.776, 12.06], [7.776, 8.92, 12.696], [5.422, 1.975, 20.758], [2.098, 4.464, 23.128], [9.095, 4.457, 23.134], [0.346, 0.322, 22.836], [0.352, 7.047, 24.229], [6.842, 5.494, 19.564], [1.098, 1.842, 19.633], [7.349, 5.572, 22.849], [9.086, 10.058, 16.436], [7.349, 0.323, 22.843], [5.601, 5.903, 24.66], [0.331, 3.044, 22.645], [3.848, 1.794, 24.229], [7.075, 0.792, 19.281], [2.096, 0.654, 24.646], [2.761, 6.369, 17.084], [5.595, 3.092, 24.613], [2.11, 4.178, 21.004], [2.106, 8.347, 24.592], [3.865, 8.296, 22.641], [0.343, 1.795, 24.228], [9.396, 9.362, 20.95], [3.856, 7.049, 24.228], [2.39, 7.289, 19.765], [9.102, 8.344, 24.606], [4.202, 4.273, 18.427], [2.102, 5.907, 24.652], [2.09, 3.094, 24.595], [5.602, 9.709, 23.124], [0.42, 0.133, 20.308], [9.098, 0.649, 24.654], [3.851, 0.323, 22.834], [5.606, 8.345, 24.604], [7.51, 2.417, 20.675], [4.708, 5.627, 16.775], [5.601, 4.458, 23.137], [2.992, 10.15, 13.937], [4.983, 0.609, 19.324], [2.06, 9.712, 21.049], [3.613, 2.598, 17.115], [5.593, 0.649, 24.652], [4.546, 3.939, 15.749], [8.395, 6.659, 19.886], [7.346, 1.795, 24.236], [1.862, 3.763, 16.919], [9.097, 9.708, 23.127], [8.946, 4.198, 21.041], [9.104, 5.902, 24.658], [3.856, 3.044, 22.648], [5.563, 7.057, 20.112], [3.853, 5.571, 22.844], [2.14, 8.503, 18.036], [9.362, 1.388, 17.461], [5.683, 4.476, 20.976], [7.836, 3.291, 16.053], [9.089, 3.092, 24.612], [7.344, 3.042, 22.651], [2.1, 9.713, 23.121], [6.356, 5.951, 17.72], [0.348, 5.57, 22.843], [4.011, 8.166, 20.551], [3.936, 9.274, 18.783], [0.239, 3.297, 20.519], [9.344, 1.623, 20.741], [2.791, 0.656, 17.076], [3.507, 1.946, 19.156], [3.983, 3.472, 20.373], [5.37, 9.721, 20.905], [0.346, 8.294, 22.643], [7.354, 7.049, 24.235], [7.426, 1.971, 17.498], [7.355, 8.293, 22.646], [0.42, 0.61, 15.308], [0.512, 7.123, 18.02], [6.774, 2.289, 14.241], [0.65, 9.616, 18.627], [5.391, 1.563, 17.416], [9.828, 7.426, 12.649], [2.901, 4.037, 13.719], [7.381, 3.483, 18.97], [2.165, 0.166, 15.423], [0.066, 7.082, 20.481], [3.823, 1.002, 12.214], [1.076, 5.459, 17.438], [2.968, 2.001, 14.993], [1.314, 6.205, 11.578], [2.003, 8.941, 16.059], [7.448, 8.829, 19.828], [0.332, 4.708, 18.942], [5.05, 6.677, 15.017], [10.469, 5.324, 16.095], [3.32, 6.712, 13.117], [10.127, 2.902, 15.77], [7.538, 0.622, 15.795], [0.767, 3.318, 13.644]]}, "structure_after_r2SCAN": {"cell_angstrom": [10.5, 10.5, 30.0], "elements": "O O O O O O Si Si Si O O O Si O Si Si Si Si O O O O O Si O O O Si O O Si O O O Si O O O Si O O Si O O O O O Si Si O Si O O O O O Si O O Si O Si O Si Si Si O O Si O O O O Hf Hf O Hf Hf O O Hf O O O Hf O O O O O O O Hf O Hf O O O O O Hf Hf O O O Hf Hf Hf O Hf O Hf O O O Hf O Hf O O O O O Hf O O O O O Hf O O Hf O Hf O O O Hf O O Hf Hf O O O Pm O O O Pm O W Pm Pm W O O O Pm O O O O Pm O O", "tags": "11001100000011010001100001110101101101101100000100001011100001010101011112222112122221212122212121222122211211112112121221211112221211111111221211111111111111111111111", "positions_angstrom": [[2.631, 3.117, 11.47], [4.084, 5.179, 10.805], [2.245, 6.961, 6.126], [9.739, 0.756, 5.34], [1.628, 0.858, 11.176], [5.323, 8.614, 12.576], [4.377, 3.445, 6.908], [8.325, 4.834, 6.688], [2.793, 5.748, 7.055], [3.972, 4.904, 6.276], [1.731, 2.239, 8.978], [9.006, 8.667, 5.668], [6.457, 9.743, 12.185], [6.023, 0.66, 12.836], [6.05, 4.673, 8.916], [9.33, 9.041, 13.264], [5.438, 9.182, 6.744], [8.047, 7.608, 6.465], [8.058, 1.578, 7.111], [8.989, 2.661, 13.284], [3.529, 7.638, 10.584], [2.16, 9.079, 7.877], [0.265, 2.458, 6.916], [9.608, 6.411, 8.699], [4.755, 3.789, 8.468], [6.512, 4.178, 10.415], [8.237, 9.522, 17.626], [0.888, 9.952, 11.43], [3.973, 8.956, 6.069], [5.903, 6.002, 12.464], [6.451, 1.424, 6.988], [6.609, 9.968, 10.575], [5.112, 3.501, 12.613], [10.213, 9.863, 7.547], [10.161, 6.345, 11.752], [10.546, 2.983, 11.027], [1.187, 9.284, 5.469], [5.695, 6.261, 9.231], [10.122, 3.494, 12.525], [9.506, 5.06, 7.801], [9.481, 6.256, 10.283], [5.46, 4.703, 11.578], [5.422, 9.258, 8.387], [1.712, 4.614, 7.527], [3.032, 2.526, 6.794], [6.487, 8.022, 6.338], [5.645, 2.652, 6.276], [4.166, 6.438, 9.724], [9.346, 2.083, 6.25], [3.34, 6.514, 8.367], [2.411, 8.58, 6.341], [6.914, 4.845, 7.535], [9.515, 9.226, 14.826], [8.411, 7.38, 8.074], [0.411, 9.428, 9.992], [10.164, 10.177, 12.428], [1.498, 2.387, 10.591], [0.404, 7.352, 8.47], [8.251, 6.157, 5.751], [1.647, 2.975, 7.549], [6.047, 0.08, 6.185], [2.519, 7.419, 11.832], [5.942, 1.275, 8.521], [5.092, 7.185, 13.294], [10.173, 9.781, 5.926], [5.523, 10.474, 9.447], [8.738, 3.546, 5.766], [4.184, 0.344, 10.202], [0.667, 8.96, 8.491], [9.587, 5.025, 12.448], [1.875, 8.849, 12.075], [7.799, 9.186, 12.824], [5.444, 2.608, 20.473], [2.085, 5.229, 22.742], [9.082, 5.222, 22.748], [0.333, 1.087, 22.451], [0.338, 7.812, 23.844], [7.092, 6.093, 19.381], [0.994, 2.68, 19.136], [7.336, 6.338, 22.464], [9.156, 10.513, 16.348], [7.336, 1.088, 22.457], [5.587, 6.668, 24.275], [0.317, 3.809, 22.26], [3.834, 2.559, 23.843], [7.119, 1.35, 19.045], [2.083, 1.419, 24.26], [2.882, 6.699, 16.609], [5.582, 3.857, 24.228], [2.119, 4.878, 20.637], [2.093, 9.112, 24.207], [3.852, 9.061, 22.255], [0.329, 2.56, 23.842], [9.371, 10.156, 20.576], [3.843, 7.814, 23.843], [2.439, 8.086, 19.39], [9.089, 9.109, 24.22], [4.139, 4.76, 18.126], [2.089, 6.672, 24.266], [2.076, 3.859, 24.21], [5.588, 10.474, 22.739], [0.344, 0.985, 19.904], [9.085, 1.414, 24.268], [3.837, 1.088, 22.449], [5.593, 9.11, 24.218], [7.498, 3.032, 20.365], [4.835, 6.032, 16.539], [5.588, 5.223, 22.751], [2.762, 10.639, 13.576], [5.023, 1.224, 19.049], [1.955, 10.532, 20.621], [3.495, 3.095, 16.924], [5.579, 1.414, 24.266], [4.473, 4.381, 15.499], [8.535, 7.436, 19.652], [7.332, 2.56, 23.85], [1.765, 4.21, 16.574], [9.084, 10.473, 22.741], [8.843, 4.952, 20.613], [9.091, 6.667, 24.272], [3.842, 3.81, 22.262], [5.733, 7.684, 19.862], [3.84, 6.336, 22.458], [2.218, 9.455, 17.773], [9.368, 1.946, 17.241], [5.684, 5.138, 20.607], [7.816, 3.736, 15.727], [9.075, 3.857, 24.226], [7.33, 3.807, 22.265], [2.086, 10.478, 22.735], [6.45, 6.375, 17.567], [0.334, 6.335, 22.458], [4.144, 8.726, 20.205], [4.122, 9.878, 18.491], [0.22, 4.123, 20.12], [9.379, 2.392, 20.477], [2.684, 1.037, 16.942], [3.463, 2.464, 18.959], [3.984, 4.074, 20.069], [5.403, 10.341, 20.613], [0.332, 9.06, 22.258], [7.34, 7.814, 23.85], [7.418, 2.501, 17.227], [7.342, 9.058, 22.26], [0.417, 1.152, 15.153], [0.726, 7.842, 17.515], [6.934, 2.468, 14.021], [0.484, 10.259, 18.297], [5.364, 2.125, 17.178], [9.796, 7.608, 12.646], [2.964, 4.31, 13.619], [7.414, 4.035, 18.647], [2.134, 0.655, 15.156], [0.113, 8.153, 19.978], [3.934, 1.309, 12.093], [1.144, 6.134, 17.013], [3.122, 2.314, 14.866], [1.323, 6.306, 11.653], [2.132, 9.413, 15.773], [7.419, 9.45, 19.663], [0.367, 5.483, 18.558], [5.321, 7.073, 14.852], [10.531, 5.882, 15.677], [3.443, 6.82, 13.064], [10.129, 3.459, 15.617], [7.55, 1.009, 15.647], [0.86, 3.586, 13.579]]}, "notes_on_the_results": {"known_limit": "Where our DFT code holds a lanthanide's 4f shell in the core, it uses pslibrary's PAW files with an added f projector. That projector was set by agreement with VASP, so a repeat in VASP isn't wholly independent. "}, "run_times": ["melt and quench of 2 cells with the learned potential PET-MAD, 64 runs (167 atoms): 3,200 to 5,192 s each on 4 vCPUs (AMD EPYC, Intel Xeon).", "r²SCAN relaxation in our DFT code, 128 runs (167 atoms): 168 to 844 s each on 16 vCPUs (AMD EPYC, Intel Xeon).", "HSE06 single point in our DFT code, 4 runs (167 atoms): 476 to 1,114 s each on 16 vCPUs (AMD EPYC, Intel Xeon)."]}